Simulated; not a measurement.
{"reaction": "Ge(iPr)4 → GeH(iPr)3 + propene", "what": "β-Hydride elimination from iPr in tetraisopropylgermane, in the gas", "ligands": {"iPr": "isopropyl"}, "about": "Each species is calculated as one uncharged molecule in vacuum, in its lowest form found, whatever its form in a real solid, liquid or vapour. Molecules are chosen to fill series, and some have never been made.", "series": ["β-Hydride elimination from iPr in M(iPr)4, in the gas", "β-Hydride elimination from X in GeX4, in the gas", "β-Hydride elimination from iPr in Ge(iPr)Z3, in the gas"], "method": {"program": "The DFT code, in Gaussian basis sets, with all electrons and scalar relativity (X2C).", "structures": "Shapes, conformers and spins were searched with the learned potential OrbMol-v2. The lowest few of each spin were then relaxed in PBE0-D3(BJ), which also gave the harmonic vibrations. That used x2c-TZVPPall on C and H, and the energies' basis on other atoms.", "energies": "Single points on those structures, each with a search for lower electronic states, in x2c-TZVPPall (quadruple zeta from K on) with added diffuse functions, and with no counterpoise correction. Open shells are unrestricted, and so is a singlet where that lowers it. Each species has the spin that is lowest in ωB97M-V, which is the main method. ωB97M(2) is a double hybrid.", "CCSD(T)": "On restricted Hartree–Fock orbitals, in x2c-TZVPPall, plus MP2's change on going to x2c-QZVPPall with added diffuse functions. Hf to Hg instead have cc-pwCVTZ-PP and cc-pwCVQZ-PP, with core potentials. The valence is correlated, with any shells just under it, and the rest is frozen. It isn't extrapolated to a complete basis.", "thermal_terms": "An ideal gas at 1 bar, of rigid rotors with PBE0-D3(BJ)'s unscaled harmonic vibrations. The entropy of modes under about 100 cm⁻¹ is damped by Grimme's formula. Only one conformer counts, so entropies and free energies of floppy molecules are rough. All the methods share these terms, and the spin–orbit shift.", "charges_and_bond_orders": "Intrinsic charges and spin populations come from the DFT code's own form of intrinsic atomic orbitals, and bond orders are Wiberg–Mayer indices in similar orbitals.", "spin_orbit_coupling": "Only degenerate radicals' first-order lowering is counted, from their PBE0 orbitals, or for a free atom from the DFT code's built-in PBE atom."}, "check_against_measurements": "This kind of step is unchecked, as the check had no such case. On 16 measured enthalpies of reductive elimination (of H2, CH4, SiH4 or a halogen, mostly from groups 13 and 14), ωB97M-V is off by a mean of 11 kJ/mol (3.7%), and passes the marks that were set beforehand.", "check_of_the_search": "Of 139 random reactions that were searched again, with 2.5 times the effort and other random starts, 0 of 263 species and 2 of 32 saddles came out over 4 kJ/mol lower. The largest fall in a barrier was 41 kJ/mol (13%). The reaction enthalpies moved by a mean of 0.1 kJ/mol (0.04%). That leaves out 1 whose repeat hadn't ended.", "products_less_reactants": {"enthalpy_at_298_K_kJ_per_mol": {"ωB97M-V": 96.5, "PBE0-D3(BJ)": 104.4, "r²SCAN-D4": 93.8, "ωB97M(2)": 97.5, "CCSD(T)": 96.3}, "agreement": "The 5 values agree on its sign. They span 11 kJ/mol, or 11% of ωB97M-V's.", "its_parts_kJ_per_mol": {"ωB97M-V electronic energy": 112.8, "spin–orbit shift": 0.0, "PBE0-D3(BJ) zero-point energy": -17.8, "heating to 298 K": 1.4}, "PBE0-D3(BJ)_entropy_at_298_K_J_per_mol_K": 199, "ωB97M-V_Gibbs_energy_at_1_bar_kJ_per_mol": {"298 K": 37, "500 K": -4, "700 K": -44}, "D3(BJ)_dispersion's_part_of_PBE0's_value_kJ_per_mol": 25.7}, "barrier": {"path": "One step, in the reactant's spin, in which a hydrogen moves from the ligand's β carbon to the centre, through a four-membered ring. No other mechanism was searched, and one may be faster.", "search": "It's the lowest found in 40 tries with the learned potential OrbMol-v2, refined in PBE0-D3(BJ). It was followed downhill to both sides in PBE0-D3(BJ) too.", "check_against_measurements": "This reaction counts as unchecked, as the check had too few cases like it. A check on 9 measured activation energies (of β-hydride elimination from alkyls of B, Al and Ga, and of the decay of SiH4, Si2H6 and GeH4) missed its marks, as only 5 gave a saddle in PBE0. With ωB97M-V added for such saddles, 9 of the same cases give one, and ωB97M-V is off by a mean of 10 kJ/mol (6.3%), and most on Si2H6, whose saddle lies under its products. Its changes between like molecules are 83% off, and too few are clear for a verdict.", "from_the_separate_reactants_to_the_saddle_without_tunnelling": {"enthalpy_at_298_K_kJ_per_mol": {"ωB97M-V": 380.4, "PBE0-D3(BJ)": 368.6, "r²SCAN-D4": 355.0, "ωB97M(2)": 385.5, "CCSD(T)": 383.6}, "agreement": "The 5 values agree on its sign. They span 30 kJ/mol, or 8% of ωB97M-V's.", "its_parts_kJ_per_mol": {"ωB97M-V electronic energy": 400.1, "spin–orbit shift": 0.0, "PBE0-D3(BJ) zero-point energy": -19.0, "heating to 298 K": -0.7}, "PBE0-D3(BJ)_entropy_at_298_K_J_per_mol_K": 14, "ωB97M-V_Gibbs_energy_at_1_bar_kJ_per_mol": {"298 K": 376, "500 K": 372, "700 K": 368}, "D3(BJ)_dispersion's_part_of_PBE0's_value_kJ_per_mol": -2.3}, "saddle_in_PBE0-D3(BJ)": {"imaginary_wavenumber_cm⁻¹": 758, "breaking": [{"bond": "C–H", "length_Å": 1.806, "order": 0.2}, {"bond": "Ge–C", "length_Å": 2.38, "order": 0.31}], "forming": [{"bond": "Ge–H", "length_Å": 1.789, "order": 0.39}], "moving_hydrogen's_intrinsic_charge_e": -0.24, "centre's_intrinsic_charge_e": 0.92, "atoms_Å": "Ge 0.000 0.000 0.000; C 2.055 -0.225 2.078; C 1.559 0.749 1.024; C 2.698 1.158 0.107; H 2.343 -1.174 1.619; H 1.303 -0.437 2.840; H 2.938 0.177 2.587; H 1.162 1.643 1.511; H 2.396 1.888 -0.647; H 3.513 1.602 0.688; H 3.112 0.284 -0.403; C -0.767 -2.221 1.725; C -1.201 -1.563 0.424; C -1.256 -2.592 -0.687; H -1.423 -3.066 1.965; H -0.792 -1.536 2.575; H 0.250 -2.612 1.641; H -2.191 -1.116 0.552; H -0.252 -2.962 -0.915; H -1.861 -3.452 -0.382; H -1.691 -2.196 -1.606; C -1.296 0.535 -2.890; C 0.078 0.612 -2.298; C 0.938 -0.468 -2.226; H -1.291 0.903 -3.922; H -1.664 -0.492 -2.916; H -2.024 1.135 -2.343; H 0.519 1.598 -2.201; H 1.148 -1.233 -0.603; H 0.621 -1.445 -2.570; H 2.006 -0.320 -2.174; C -1.689 1.466 1.804; C -1.375 1.499 0.312; C -0.955 2.889 -0.123; H -2.471 2.193 2.055; H -2.043 0.488 2.138; H -0.816 1.724 2.410; H -2.281 1.207 -0.228; H -1.692 3.641 0.183; H -0.844 2.971 -1.205; H -0.002 3.182 0.327"}}, "rates": {"method": "Transition-state theory for this one path, with no tunnelling or recrossing. It's capped where the step or its reverse would outrun the collisions of hard spheres 5 Å across. It's the forward rate alone, in the high-pressure limit, so a small molecule at a reactor's pressure can be far slower, and a surface far faster. The rates aren't checked against measurements, and an error of 10 kJ/mol changes one 8-fold at 300 °C. The methods share their entropies, whose error can be tenfold too, and isn't in the spread.", "200 °C": {"log10_of_the_rate_per_s": {"ωB97M-V": -28.2, "PBE0-D3(BJ)": -26.9, "r²SCAN-D4": -25.4, "ωB97M(2)": -28.7, "CCSD(T)": -28.5}, "spread_across_methods_in_powers_of_ten": 3.4, "in_ωB97M-V": {"set_by": "the saddle", "ΔH_kJ_per_mol": 381, "log10_of_the_prefactor_of_exp(−ΔH/RT)_per_s": 13.9}}, "300 °C": {"log10_of_the_rate_per_s": {"ωB97M-V": -20.7, "PBE0-D3(BJ)": -19.6, "r²SCAN-D4": -18.4, "ωB97M(2)": -21.2, "CCSD(T)": -21.0}, "spread_across_methods_in_powers_of_ten": 2.8, "in_ωB97M-V": {"set_by": "the saddle", "ΔH_kJ_per_mol": 381, "log10_of_the_prefactor_of_exp(−ΔH/RT)_per_s": 14.0}}, "400 °C": {"log10_of_the_rate_per_s": {"ωB97M-V": -15.5, "PBE0-D3(BJ)": -14.5, "r²SCAN-D4": -13.5, "ωB97M(2)": -15.9, "CCSD(T)": -15.7}, "spread_across_methods_in_powers_of_ten": 2.4, "in_ωB97M-V": {"set_by": "the saddle", "ΔH_kJ_per_mol": 381, "log10_of_the_prefactor_of_exp(−ΔH/RT)_per_s": 14.1}}}, "species": [{"species": "Ge(iPr)4", "name": "tetraisopropylgermane", "formula": "C12H28Ge", "spin": "singlet", "starts_relaxed": {"by the learned potential": 36, "by DFT, until clearly higher": 2}, "in_PBE0-D3(BJ)": {"bonds_to_the_centre": [{"ligand": "iPr", "count": 4, "distances_Å": {"Ge–C": 1.982}, "bond_order": 0.87, "relaxed_force_constant_N_per_m": 226, "ligand's_intrinsic_charge_e": -0.22}], "angles_degrees": {"C–Ge–C": [107, 114]}, "centre's_charge_e": {"intrinsic": 0.88, "Bader": 1.51}, "dipole_moment_D": 0.0, "highest_filled_level_eV": -7.03, "orbital_gap_eV": 6.8, "zero_point_energy_kJ_per_mol": 985.5, "entropy_at_298_K_J_per_mol_K": 577, "strongest_harmonic_infrared_bands_[cm⁻¹,km/mol]": [[556, 63], [3026, 444], [3090, 260], [3109, 75], [3121, 117]], "atoms_Å": "Ge 0.000 0.000 0.000; C 2.543 1.470 0.229; C 1.824 0.230 0.741; C 1.835 0.173 2.263; H 2.035 2.389 0.531; H 2.622 1.481 -0.859; H 3.562 1.519 0.630; H 2.368 -0.645 0.368; H 1.332 -0.717 2.649; H 2.860 0.166 2.648; H 1.336 1.045 2.695; C 0.523 -2.896 0.155; C -0.567 -1.859 0.390; C -1.850 -2.231 -0.341; H 0.172 -3.895 0.435; H 1.420 -2.690 0.743; H 0.821 -2.942 -0.894; H -0.784 -1.846 1.464; H -1.686 -2.298 -1.419; H -2.220 -3.208 -0.012; H -2.648 -1.504 -0.175; C -1.271 0.637 -2.581; C 0.090 0.417 -1.936; C 0.907 -0.612 -2.706; H -1.160 0.913 -3.635; H -1.887 -0.265 -2.548; H -1.833 1.436 -2.093; H 0.630 1.370 -1.972; H 1.893 -0.775 -2.264; H 0.397 -1.578 -2.737; H 1.059 -0.296 -3.744; C -1.796 0.790 2.198; C -1.348 1.210 0.805; C -0.895 2.664 0.785; H -2.576 1.463 2.571; H -2.207 -0.221 2.210; H -0.974 0.820 2.916; H -2.211 1.117 0.137; H -1.702 3.331 1.107; H -0.579 2.987 -0.210; H -0.055 2.827 1.465"}}, {"species": "GeH(iPr)3", "name": "triisopropylgermane", "formula": "C9H22Ge", "spin": "singlet", "starts_relaxed": {"by the learned potential": 32, "by DFT, until clearly higher": 2}, "in_PBE0-D3(BJ)": {"bonds_to_the_centre": [{"ligand": "H", "count": 1, "distances_Å": {"Ge–H": 1.546}, "bond_order": 0.93, "relaxed_force_constant_N_per_m": 246, "ligand's_intrinsic_charge_e": -0.12}, {"ligand": "iPr", "count": 3, "distances_Å": {"Ge–C": 1.973}, "bond_order": 0.89, "relaxed_force_constant_N_per_m": 235, "ligand's_intrinsic_charge_e": -0.21}], "angles_degrees": {"C–Ge–C": [111, 112], "C–Ge–H": [108]}, "centre's_charge_e": {"intrinsic": 0.75, "Bader": 1.48}, "dipole_moment_D": 0.62, "highest_filled_level_eV": -7.19, "orbital_gap_eV": 6.99, "zero_point_energy_kJ_per_mol": 758.4, "entropy_at_298_K_J_per_mol_K": 512, "strongest_harmonic_infrared_bands_[cm⁻¹,km/mol]": [[710, 144], [2060, 156], [3025, 264], [3090, 195], [3111, 97]], "atoms_Å": "Ge 0.000 0.000 0.000; H 1.151 -1.032 0.018; C -2.817 0.014 -0.707; C -1.623 -0.926 -0.633; C -1.926 -2.145 0.227; H -3.695 -0.498 -1.115; H -2.621 0.884 -1.338; H -3.094 0.381 0.285; H -1.383 -1.269 -1.645; H -2.149 -1.859 1.259; H -2.799 -2.686 -0.152; H -1.088 -2.845 0.253; C 0.497 0.938 -2.683; C 0.505 1.441 -1.246; C 1.856 2.038 -0.879; H 0.780 1.736 -3.378; H 1.211 0.121 -2.820; H -0.486 0.571 -2.986; H -0.262 2.216 -1.141; H 1.862 2.460 0.128; H 2.645 1.283 -0.923; H 2.132 2.839 -1.573; C 1.023 0.608 2.658; C -0.258 0.679 1.838; C -0.843 2.086 1.847; H 0.847 0.939 3.687; H 1.426 -0.406 2.696; H 1.802 1.251 2.240; H -0.990 0.000 2.289; H -1.039 2.419 2.871; H -1.784 2.149 1.295; H -0.154 2.807 1.400"}}, {"species": "propene", "name": "propene", "formula": "C3H6", "smiles": "C=CC", "spin": "singlet"}], "run_times": ["search over shapes, conformers and spins, with the learned potential OrbMol-v2, 3 runs (9 to 41 atoms): 18 to 700 s each on 4 vCPUs (AMD EPYC).", "PBE0-D3(BJ) relaxations and vibrations, in the DFT code, 2 runs (32 to 41 atoms): 234 to 359 s each on 16 vCPUs (AMD EPYC).", "single points in four functionals, with PBE0's charges and bond orders, in the DFT code, 3 runs (32 to 41 atoms): 142 to 315 s each on 16 vCPUs (AMD EPYC).", "PBE0-D3(BJ) relaxations and vibrations, in the DFT code (9 atoms): 12 s on 4 vCPUs (AMD EPYC).", "single points in four functionals, with PBE0's charges and bond orders, in the DFT code (9 atoms): 27 s on 4 vCPUs (AMD EPYC).", "CCSD(T) in a triple-zeta basis, and MP2 in a quadruple-zeta one, in the DFT code, 3 runs (32 to 41 atoms): 44 to 104 s each on one H200.", "CCSD(T) in a triple-zeta basis, and MP2 in a quadruple-zeta one, in the DFT code (9 atoms): 7 s on 8 vCPUs (AMD EPYC).", "search for the saddle point, with the learned potential OrbMol-v2 (41 atoms): 4,167 s on 4 vCPUs (AMD EPYC).", "PBE0-D3(BJ) saddle search and vibrations, in the DFT code (41 atoms): 1,011 s on 16 vCPUs (AMD EPYC)."]}